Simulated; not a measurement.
{"formula": "Rb2KCu2Cl7", "space_group": "I4/mmm", "property": "band gap", "method": {"name": "HSE06, without phonons or spin–orbit coupling", "program": "dft", "known_error": "In our tests HSE06 closed several narrow gaps, of up to 0.3 eV, and an optical one of 0.75 eV. A zero can also be false where the real crystal has a lower symmetry."}, "notes": ["The calculation keeps the crystal's symmetry, so it could miss a gap that needs orbitals or charges to order, or atoms to pair."], "caution": "The crystal's structure or ground state is in some doubt; see the notes after the results.", "values": {"band_gap_eV": 0.0}, "structure": {"cell": {"a": 4.81, "c": 25.202}, "sites": [["Rb", "4e", 0, 0, 0.1809], ["K", "2a", 0, 0, 0], ["Cu", "4e", 0, 0, 0.4054], ["Cl", "2b", 0, 0, 0.5], ["Cl", "4e", 0, 0, 0.3105], ["Cl", "8g", 0, 0.5, 0.0906]], "relaxed_in": "r²SCAN+rVV10", "starting_structure": "a calculated one from the Alexandria database"}, "ground_state": {"method": "r²SCAN+rVV10", "program": "dft", "energy_above_hull_meV_per_atom": 22, "band_gap_eV": 0.0, "magnetic_order": "none"}, "notes_on_the_results": {"notes": ["The remaining notes are on the crystal's structure and ground state.", "By the formula's charges, there are holes on its Cu or its anions, which r²SCAN+rVV10 may spread too far. So the real crystal may have moments or a gap, as most other salts with such holes do in our calculations."]}, "run_times": {"this_property": ["HSE06 single point with band energies (12 atoms, 64 k-points, bands at 2 k-points): 43 s on 16 vCPUs (Intel Xeon).", "HSE06 single point (12 atoms, 64 k-points): 30 s on 16 vCPUs (Intel Xeon).", "Together these used 19 vCPU-minutes."]}}